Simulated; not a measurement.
{"formula": "MgCuAu6", "space_group": "P4/mmm", "property": "electric field gradients and quadrupole couplings", "method": {"name": "r²SCAN", "program": "dft", "known_error": "These runs use's own PAW data, which differ from the ground state's."}, "notes": ["The gradients are for atoms at rest. Vzz is the tensor's principal value of largest size. A coupling is the size of eQVzz/h, for the isotope's tabulated quadrupole moment Q (Stone, IAEA, INDC(NDS)-0833, 2021). A site's number counts its element's sites in the structure's order.", "Spin–orbit coupling is left out, which can move the gradients at and beside Au. In our tests it moved some heavy elements' by next to nothing, and Bi's in Bi₂Se₃ by over half."], "caution": "Some of these results are doubtful; see the notes after them.", "values": {"sites": {"Mg": {"Vzz_1e21_V_per_m2": 0.03}, "Cu": {"Vzz_1e21_V_per_m2": null}, "Au1": {"Vzz_1e21_V_per_m2": -10.6, "asymmetry": 0.0, "Vzz_axis": "along c", "isotope": "197Au", "quadrupole_coupling_size_MHz": 140, "highest_NQR_line_MHz": 69.8}, "Au2": {"Vzz_1e21_V_per_m2": -4.66, "asymmetry": 0.0, "Vzz_axis": "along c", "isotope": "197Au", "quadrupole_coupling_size_MHz": 61.6, "highest_NQR_line_MHz": 30.8}, "Au3": {"Vzz_1e21_V_per_m2": -6.9, "asymmetry": 0.03, "Vzz_axis": "at right angles to c", "isotope": "197Au", "quadrupole_coupling_size_MHz": 91.2, "highest_NQR_line_MHz": 45.6}}}, "structure": {"cell": {"a": 4.048, "c": 8.145}, "sites": [["Mg", "1a", 0, 0, 0], ["Cu", "1b", 0, 0, 0.5], ["Au", "1c", 0.5, 0.5, 0], ["Au", "1d", 0.5, 0.5, 0.5], ["Au", "4i", 0, 0.5, 0.2548]], "relaxed_in": "r²SCAN", "starting_structure": "a calculated one from the Alexandria database"}, "ground_state": {"method": "r²SCAN", "program": "dft", "energy_above_hull_meV_per_atom": 18, "magnetic_order": "none"}, "notes_on_the_results": {"notes": ["In 10²¹ V/m², Vzz comes out as +0.18 (asymmetry 0.00) at Cu. That isn't given as a value, since it changes much with the k-points.", "At Au2, a coarser mesh of k-points changes the gradient by 6%.", "At Au3, a coarser mesh of k-points changes the gradient by 6%.", "By Löwdin's projections in the DFT code, Au1's d orbitals hold 9.79 electrons, and dxy + dx²−y² − (dxz + dyz)/2 − dz² is +0.02, with z along the axis of Vzz; Au2's d orbitals hold 9.76 electrons, and dxy + dx²−y² − (dxz + dyz)/2 − dz² is +0.02, with z along the axis of Vzz; Au3's d orbitals hold 9.77 electrons, and dxy + dx²−y² − (dxz + dyz)/2 − dz² is +0.02, with z along the axis of Vzz. These counts move charge from anions to cations, so they compare only between sites with like neighbours, and to about 0.03 electron. A positive imbalance makes Vzz more positive, but uneven p orbitals, which aren't counted, often outweigh it.", "The gradient at Au1, Au2 and Au3 is less sure than the known error says. Those of linear gold(I) were 11 to 38% too small, and those of square-planar gold(III) up to 1.9 mm/s off, most of all where the measured one is near zero.", "At Mg, a coarser mesh of k-points may change the gradient by up to a quarter, or by 0.04 × 10²¹ V/m² where it is small.", "At Mg the asymmetry comes out as 0.00, and 25Mg's coupling and highest NQR line as 0.161 and 0.048 MHz. Only Vzz is given as a value, and it shows only that the gradient is near zero, since in a metal so small a one may be mostly the k-mesh's noise."]}, "run_times": {"this_property": ["r²SCAN single point with electric field gradients (8 atoms, 2,744 k-points): 64 s on 4 vCPUs (Intel Xeon).", "r²SCAN single point with electric field gradients on a coarser k-mesh as a check (8 atoms, 1,440 k-points): 51 s on 4 vCPUs (Intel Xeon).", "r²SCAN single point (8 atoms, 648 k-points): 25 s on 4 vCPUs (AMD EPYC).", "Together these used 9.3 vCPU-minutes."]}}